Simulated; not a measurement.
{"formula": "AcCuTeO6", "space_group": "P312", "property": "band gap", "method": {"name": "HSE06, without phonons or spin–orbit coupling, but for the values that name the coupling", "program": "dft", "known_error": "In our tests on nine magnetic oxides of copper, HSE06's gap was always wider than the measured one, by 1.4 eV on average."}, "notes": ["Whether the gap is direct is judged in the zone of the magnetic cell, which is twice as large as the crystal's primitive cell and folds its bands.", "Excitations within a partly filled d shell can absorb light far below this gap.", "That is with the moments along c, and is only an estimate, since a magnet's band edges may be other states in the two methods.", "The remaining notes are on the crystal's structure and ground state.", "r²SCAN can choose the wrong magnetic order, or give one to a crystal that really has none."], "values": {"band_gap_eV": 2.86, "gap_type": "indirect", "least_direct_gap_eV": 2.94, "band_gap_with_spin_orbit_eV": 2.82}, "structure": {"cell": {"a": 5.171, "c": 5.408}, "sites": [["Cu", "1a", 0, 0, 0], ["Ac", "1d", "1/3", "2/3", 0.5], ["Te", "1e", "2/3", "1/3", 0], ["O", "6l", 0.3424, 0.0494, 0.7968]], "relaxed_in": "r²SCAN", "starting_structure": "a calculated one from the Alexandria database"}, "ground_state": {"method": "r²SCAN", "program": "dft", "energy_above_hull_meV_per_atom": 0, "band_gap_eV": 1.37, "band_gap_with_spin_orbit_eV": 1.33, "magnetic_order": "antiferromagnetic"}, "notes_on_the_results": {"notes": ["The gap with spin–orbit coupling is HSE06's, less the 0.04 eV that the coupling takes from the gap in r²SCAN on this structure."]}, "run_times": {"this_property": ["HSE06 single point with band energies (18 atoms, 32 k-points, bands at 3 k-points, spin-polarised): 98 s on 32 vCPUs (Intel Xeon)."]}}